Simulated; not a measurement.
{"formula": "Ni4Rh3Cu", "space_group": "I4/mmm", "property": "relaxed structure and formation energy", "method": {"name": "r²SCAN", "program": "dft", "known_error": "On magnetic metals in our tests, it missed measured formation enthalpies by 0.08 eV per atom and volumes by 2% on average. Its competing phases and elements may have used any of our builds. Put on one zero, their energies agreed within 0.13 meV per atom in nine of ten, but about one magnetic run in fifty ended in another state."}, "notes": ["A learned potential took the relaxation's first steps, and DFT finished it. No distortion of lower symmetry was looked for, except any that an order of spins or orbitals brings, so the crystal may be unstable against one.", "The hull is built from a list of measured and predicted phases of these elements, in the same method. Most of those were relaxed by a learned potential and then loosely by DFT, which in a few left the potential's cell as it was.", "In our tests the cohesive energies of 22 transition metals missed by 0.4 eV per atom on average, and a compound carries its elements' errors in proportion.", "The states at the Fermi level are averaged over about 0.1 eV.", "A label such as Rh1 counts that element's sites, in the structure's order.", "The formation energy is relative to ferromagnetic fcc Ni, fcc Rh and fcc Cu.", "Our list of phases has no other structure of this formula, so none was compared.", "The calculation leaves out spin–orbit coupling, which is strong on Rh, and can change or remove the moments, and with them the order and any gap.", "r²SCAN can give a metal moments that are too large, or that the real one lacks, and can choose the wrong order."], "structure": {"cell": {"a": 3.664, "c": 14.436}, "sites": [["Ni", "8g", 0, 0.5, 0.1239], ["Rh", "2a", 0, 0, 0], ["Rh", "4e", 0, 0, 0.2524], ["Cu", "2b", 0, 0, 0.5]], "relaxed_in": "r²SCAN", "before_relaxation": {"source": "a calculated one from the Alexandria database", "space_group": "I4/mmm", "cell": {"a": 3.705, "c": 14.595}, "sites": [["Ni", "8g", 0, 0.5, 0.1241], ["Rh", "2a", 0, 0, 0], ["Rh", "4e", 0, 0, 0.252], ["Cu", "2b", 0, 0, 0.5]]}}, "values": {"formation_energy_eV_per_atom": 0.04, "energy_above_hull_meV_per_atom": 41, "cohesive_energy_eV_per_atom": 4.81, "band_gap_eV": 0.0, "states_at_fermi_level_per_eV_per_atom": 0.8, "unenhanced_sommerfeld_coefficient_mJ_per_K2_per_mol_of_atoms": 1.89, "density_g_per_cm3": 10.4, "volume_Å3_per_atom": 12.11, "magnetic_order": "ferromagnetic", "kind_of_order_is_decided_in_this_method": true, "net_moment_μB_per_formula_unit": 6.32, "dimensions_of_bonding": 3, "is_polar": false, "nearest_neighbours_Å": {"Ni–Cu": 2.56, "Ni–Rh": 2.56}, "neighbours": {"Ni": "6 Rh (4 at 2.56 and 2 at 2.61 Å), 2 Cu at 2.56 Å and 4 Ni at 2.59 Å [cuboctahedron]", "Rh1": "8 Ni at 2.56 Å and 4 Cu at 2.59 Å [cuboctahedron]", "Rh2": "8 Ni (4 at 2.56 and 4 at 2.61 Å) and 4 Rh at 2.59 Å [cuboctahedron]", "Cu": "8 Ni at 2.56 Å and 4 Rh at 2.59 Å [cuboctahedron]"}, "shortest_distances_of_other_pairs_Å": {"Cu–Cu": 3.66}, "lowest_mixture_of_other_formulas": [{"formula": "Ni4Rh", "space_group": "I4/m", "share_of_atoms": 0.625, "formation_energy_eV_per_atom": -0.002, "structure_is_from": "Alexandria"}, {"formula": "Rh", "share_of_atoms": 0.25}, {"formula": "Cu", "share_of_atoms": 0.125}], "energy_above_that_mixture_meV_per_atom": 41}, "run_times": {"relaxation_and_ground_state": ["The learned potential PET-OMat, first guess at the structure, which DFT may not use (8 atoms): 12 s on 4 vCPUs (AMD EPYC).", "r²SCAN single point, 17 runs: from 14 s (8 atoms, 100 k-points, spin-polarised) to 74 s (8 atoms, 400 k-points, spin-polarised, light settings) on 4 vCPUs (Intel Xeon), summing to 10 min.", "r²SCAN single point, 6 runs (16 atoms, spin-polarised): from 13 s to 32 s (both of those: 200 k-points, light settings) on 16 vCPUs, summing to 2.4 min.", "r²SCAN relaxation, 5 runs (spin-polarised): from 8 s (8 atoms, 400 k-points, 5 steps) to 99 s (16 atoms, 200 k-points, 6 steps) on 16 vCPUs, summing to 3.2 min.", "r²SCAN single point, 3 runs (16 atoms, 200 k-points, spin-polarised, light settings): 19 to 42 s each on 16 vCPUs, summing to 94 s.", "r²SCAN single point with band energies (8 atoms, 1,125 k-points, bands at 223 k-points, spin-polarised): 28 s on 16 vCPUs (AMD EPYC).", "Together these used 2.7 vCPU-hours."]}}